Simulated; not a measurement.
{"material": "amorphous SiO₂/largely crystalline HfO₂ with an oxide layer of 75% Pm and 25% Pb", "family": "dipole layers between amorphous silica and largely crystalline hafnia", "design": {"dopant": "Pm", "codopant": "Pb", "share": 25}, "added_cations_1e14_per_cm2": {"Pb": 1.81, "Pm": 5.44}, "method": "Learned potentials made this structure. NEP89 quenched the two films, and PET-MAD relaxed them, and then, with every mass set to 25 u, melted the middle of the stack at 5000 K, held it at 3200 K for 4.5 ps, cooled it to 1400 K in 9 ps and then to 100 K, and relaxed it. r²SCAN in our DFT code at 500 eV (PAW, Γ point, dipole correction) then relaxed it for up to 12 steps, towards 0.12 eV/Å. Atoms tagged 0 stayed where the potentials put them, and those tagged 2 moved as one body. The undoped stacks' and crystalline oxides' values were calculated beforehand in our DFT code, with the same PAW files. A threshold shift is the vacuum step of a blank, which is the same stack with a layer of HfO₂, less this stack's. The learned potential is poor for open 4f shells, so it melted La in place of Pm, and only the DFT relaxation tells the two apart. There Pm is trivalent, with its 4f electrons held in the core, so their levels are left out of the gap.", "check_against_measurements": "This method missed its check: for six elements, differences between mean shifts were 0.32 V off, where 0.25 was allowed and predicting no change gives 0.44. That supports a large change's direction, and not its size. The other quantities are unchecked. No measured shift was compared for Pb. No measured shift was compared for Pm.", "limits": "There is no silicon channel, gate metal or fixed charge, and the layer was put at the interface by hand. The potentials have no explicit long-range electrostatics. PET-MAD's energies favour large dipoles more than r²SCAN's do, so it probably exaggerates differences between layers. The slab's free faces can set its gap. The melt's height is fixed by an assumed volume for each oxide, which the added thickness mostly repeats.", "note": "This is one small glass. Its step scatters from glass to glass by 0.6 to 1.2 V, depending on the layer, so only the mean of many is a prediction. A state's shares are as our DFT code divides it among the atoms, and another division would give other shares.", "caution": "Some of these results are doubtful; see the notes after them.", "zero_of_the_shifts": "The blank only adds HfO₂ to HfO₂, which should shift nothing, yet its vacuum step lies 0.26 ± 0.05 V from that of the stack with no layer, for an unknown cause. So the zero of these shifts is unsure by about that much, and those from the blank were mostly more negative than the measured ones.", "threshold_shift_of_all_cells_V": {"mean": -0.621, "standard_error": 0.069, "cells": 128, "mean_from_the_stack_with_no_layer": -0.356}, "r2SCAN": {"vacuum_step_hafnia_less_silica_eV": 0.083, "slab_gap_eV": 3.085, "highest_filled_state_shares": {"O": 0.95, "Si": 0.0, "Hf": 0.04, "Pm": 0.01, "Pb": 0.0}, "lowest_empty_state_shares": {"O": 0.4, "Si": 0.03, "Hf": 0.0, "Pm": 0.01, "Pb": 0.56}, "threshold_shift_V": -1.099, "largest_force_left_eV_per_angstrom": 0.692, "dopants": {"Pb": {"effective_coordination_number": 3.87, "oxygen_bond_angstrom": 2.419, "share_of_its_oxygens_on_Si": 0.89, "share_of_its_oxygens_on_Hf": 0.22}, "Pm": {"effective_coordination_number": 5.32, "oxygen_bond_angstrom": 2.373, "share_of_its_oxygens_on_Si": 0.41, "share_of_its_oxygens_on_Hf": 0.55}}, "Si_O_Si_bridges": 42, "oxygens_on_one_Si": 12, "O_O_bonds": 0}, "structure_from_the_learned_potentials": {"cell_angstrom": [10.5, 10.5, 30.0], "elements": "O Si O O O Si Si Si Si O O Si O O O O Si O O O O O O Si O Si O O O O O Si O O O O Si O O Si O O Si O Si Si O O O Si Si Si Si O Si Si O Si O O O Si Si O O O O O O O O O O Hf O O O Hf Hf Hf O O O Hf O O O O Hf Hf Hf Hf O Hf Hf O O O O O Hf Hf O O O Hf Hf Hf O O O O O O O Hf O O O O O O O Hf O O Hf Hf Hf O O Hf O O O O Hf O O O O O O Hf Pm O Pm O O Pb Pm Pm O O O Pm O O O Pb O O Pm", "tags": "1001110111111100000110001101011101111010101110000101000111010000011100012222111221212111111121221122212122212222111211122112121221112211221122121111111111111111111", "positions_angstrom": [[5.928, 7.45, 16.809], [4.524, 10.298, 6.103], [1.972, 4.996, 6.649], [3.542, 0.063, 10.179], [9.43, 4.075, 13.714], [3.538, 1.226, 11.318], [3.104, 3.962, 7.219], [8.61, 7.781, 11.919], [6.187, 7.724, 10.412], [1.109, 7.695, 10.827], [7.451, 4.447, 11.134], [0.982, 1.478, 13.017], [2.297, 0.856, 12.288], [5.99, 10.401, 14.296], [4.598, 0.019, 7.741], [3.506, 0.895, 5.44], [0.924, 6.164, 7.114], [7.426, 4.479, 6.496], [9.435, 8.549, 8.813], [6.525, 2.411, 14.1], [6.796, 6.513, 9.515], [1.912, 10.171, 7.045], [0.801, 6.593, 8.683], [9.848, 1.529, 6.447], [1.185, 3.112, 12.873], [4.432, 6.032, 12.314], [3.828, 8.836, 5.879], [7.398, 8.499, 11.131], [4.62, 3.964, 6.552], [1.283, 4.707, 14.981], [1.858, 5.025, 10.71], [10.404, 7.499, 9.686], [3.237, 8.404, 8.398], [4.931, 1.258, 12.158], [4.972, 5.541, 13.72], [8.342, 7.008, 13.268], [1.619, 6.359, 11.635], [7.57, 10.186, 7.696], [7.541, 0.727, 12.305], [2.565, 8.672, 6.923], [9.429, 9.203, 12.302], [9.697, 3.078, 6.854], [6.204, 1.097, 13.211], [5.327, 7.194, 11.654], [0.514, 4.408, 13.642], [2.15, 1.126, 6.323], [9.974, 0.565, 7.76], [9.91, 5.659, 6.73], [6.497, 2.114, 7.083], [3.217, 4.223, 10.262], [7.138, 0.727, 6.513], [8.92, 0.171, 11.7], [8.919, 4.444, 7.202], [8.658, 4.427, 8.82], [4.135, 9.626, 9.026], [7.21, 4.94, 9.623], [5.432, 8.843, 9.572], [7.026, 6.247, 16.934], [6.092, 4.233, 8.698], [2.953, 6.712, 12.449], [2.488, 2.455, 7.219], [8.942, 10.105, 8.578], [6.124, 3.7, 7.155], [1.508, 7.546, 6.44], [8.492, 1.073, 5.668], [4.39, 4.854, 11.173], [8.814, 0.228, 10.076], [9.319, 6.846, 10.732], [3.309, 4.565, 8.684], [6.03, 0.002, 5.567], [0.724, 1.404, 5.59], [3.197, 2.632, 10.553], [3.572, 2.736, 22.742], [5.322, 3.853, 23.023], [0.075, 5.263, 22.542], [5.315, 5.224, 24.492], [0.759, 0.888, 14.462], [7.02, 0.088, 20.408], [7.097, 5.409, 20.389], [7.074, 1.27, 24.133], [7.072, 0.014, 22.551], [8.771, 1.245, 20.526], [1.821, 10.474, 24.505], [5.31, 2.716, 19.467], [7.069, 7.987, 22.734], [3.239, 9.257, 18.822], [1.792, 9.404, 20.973], [6.336, 4.89, 16.361], [1.673, 7.768, 18.277], [3.452, 0.104, 20.415], [0.099, 5.507, 20.424], [1.9, 2.827, 19.233], [3.56, 5.264, 22.542], [8.776, 2.703, 19.169], [8.825, 3.852, 23.026], [8.818, 5.227, 24.493], [7.164, 9.114, 18.929], [5.306, 4.172, 20.925], [8.827, 10.474, 24.503], [5.322, 10.475, 24.506], [5.319, 9.105, 23.033], [3.644, 5.662, 20.275], [3.569, 0.012, 22.549], [0.008, 9.274, 18.911], [0.074, 2.737, 22.744], [3.565, 6.515, 24.127], [1.822, 3.854, 23.03], [0.166, 0.135, 20.464], [0.074, 0.015, 22.545], [0.068, 7.989, 22.737], [5.326, 2.417, 24.553], [1.814, 7.667, 24.557], [8.814, 4.081, 20.886], [7.028, 3.875, 19.051], [3.624, 1.624, 18.939], [3.573, 1.268, 24.133], [5.228, 9.346, 20.653], [10.48, 4.041, 19.027], [10.308, 6.71, 18.631], [1.825, 2.417, 24.56], [5.32, 7.665, 24.555], [1.668, 6.183, 17.005], [0.229, 1.518, 18.899], [7.067, 6.518, 24.122], [3.731, 4.17, 18.885], [7.065, 5.263, 22.538], [5.111, 8.363, 18.669], [8.82, 9.105, 23.029], [0.074, 1.266, 24.133], [6.855, 1.413, 18.764], [8.883, 9.998, 16.044], [8.863, 8.036, 19.312], [7.076, 2.738, 22.739], [8.815, 7.667, 24.554], [5.446, 6.668, 20.184], [1.859, 4.176, 20.83], [1.818, 9.105, 23.03], [3.567, 7.988, 22.743], [1.844, 1.384, 20.725], [8.822, 9.308, 20.926], [1.819, 5.225, 24.504], [8.823, 2.418, 24.56], [8.807, 6.627, 20.737], [0.068, 6.519, 24.127], [9.727, 8.23, 15.098], [1.834, 6.647, 20.179], [7.147, 4.747, 14.085], [5.275, 9.916, 17.118], [3.695, 6.829, 18.361], [4.629, 8.904, 15.334], [7.065, 0.85, 16.422], [10.304, 4.727, 16.826], [5.351, 1.346, 20.859], [1.789, 3.193, 17.208], [0.531, 5.78, 12.693], [3.386, 4.906, 16.588], [7.572, 6.392, 18.488], [8.414, 6.412, 16.02], [8.955, 2.47, 17.126], [9.573, 3.685, 11.156], [1.034, 8.784, 16.503], [10.128, 1.219, 12.063], [0.411, 0.624, 16.751]]}, "structure_after_r2SCAN": {"cell_angstrom": [10.5, 10.5, 30.0], "elements": "O Si O O O Si Si Si Si O O Si O O O O Si O O O O O O Si O Si O O O O O Si O O O O Si O O Si O O Si O Si Si O O O Si Si Si Si O Si Si O Si O O O Si Si O O O O O O O O O O Hf O O O Hf Hf Hf O O O Hf O O O O Hf Hf Hf Hf O Hf Hf O O O O O Hf Hf O O O Hf Hf Hf O O O O O O O Hf O O O O O O O Hf O O Hf Hf Hf O O Hf O O O O Hf O O O O O O Hf Pm O Pm O O Pb Pm Pm O O O Pm O O O Pb O O Pm", "tags": "1001110111111100000110001101011101111010101110000101000111010000011100012222111221212111111121221122212122212222111211122112121221112211221122121111111111111111111", "positions_angstrom": [[5.847, 7.646, 16.339], [4.524, 10.298, 6.103], [1.972, 4.996, 6.649], [3.478, 0.019, 10.182], [9.481, 4.082, 13.836], [3.653, 1.244, 11.262], [3.104, 3.962, 7.219], [8.56, 7.659, 11.908], [6.148, 7.752, 10.311], [1.062, 7.706, 10.807], [7.327, 4.596, 11.13], [1.092, 1.523, 12.927], [2.565, 1.004, 12.447], [6.044, 10.532, 14.136], [4.598, 0.019, 7.741], [3.506, 0.895, 5.44], [0.924, 6.164, 7.114], [7.426, 4.479, 6.496], [9.435, 8.549, 8.813], [6.566, 2.595, 13.793], [6.787, 6.57, 9.391], [1.912, 10.171, 7.045], [0.801, 6.593, 8.683], [9.848, 1.529, 6.447], [0.964, 3.123, 12.411], [4.377, 6.089, 12.212], [3.828, 8.836, 5.879], [7.312, 8.408, 11.205], [4.62, 3.964, 6.552], [1.582, 4.492, 14.573], [1.832, 5.021, 10.658], [10.369, 7.478, 9.678], [3.237, 8.404, 8.398], [5.156, 1.255, 11.876], [5.078, 5.761, 13.58], [8.298, 6.862, 13.241], [1.559, 6.344, 11.578], [7.57, 10.186, 7.696], [7.805, 0.845, 12.31], [2.565, 8.672, 6.923], [9.41, 9.041, 12.285], [9.697, 3.078, 6.854], [6.331, 1.196, 13.052], [5.047, 7.272, 11.354], [0.535, 4.382, 13.4], [2.15, 1.126, 6.323], [9.974, 0.565, 7.76], [9.91, 5.659, 6.73], [6.497, 2.114, 7.083], [3.189, 4.209, 10.255], [7.138, 0.727, 6.513], [9.06, 0.028, 11.692], [8.919, 4.444, 7.202], [8.658, 4.427, 8.82], [4.135, 9.626, 9.026], [7.21, 5.006, 9.582], [5.522, 8.949, 9.469], [6.68, 6.26, 16.664], [6.092, 4.233, 8.698], [2.863, 6.657, 12.456], [2.488, 2.455, 7.219], [8.942, 10.105, 8.578], [6.124, 3.7, 7.155], [1.508, 7.546, 6.44], [8.492, 1.073, 5.668], [4.344, 4.817, 11.19], [8.805, 0.176, 10.082], [9.257, 6.804, 10.664], [3.309, 4.565, 8.684], [6.03, 0.002, 5.567], [0.724, 1.404, 5.59], [3.239, 2.604, 10.465], [3.259, 2.861, 22.339], [5.009, 3.978, 22.62], [-0.238, 5.388, 22.138], [5.003, 5.349, 24.089], [0.774, 1.285, 14.446], [6.714, 0.242, 20.015], [6.791, 5.536, 20.011], [6.762, 1.395, 23.73], [6.76, 0.138, 22.148], [8.474, 1.39, 20.098], [1.508, 10.599, 24.102], [5.009, 2.835, 19.061], [6.757, 8.112, 22.331], [2.955, 9.312, 18.497], [1.475, 9.513, 20.569], [5.764, 4.999, 16.175], [1.421, 7.82, 17.846], [3.154, 0.203, 20.029], [-0.25, 5.622, 19.978], [1.614, 2.916, 18.878], [3.248, 5.389, 22.138], [8.469, 2.818, 18.729], [8.513, 3.977, 22.623], [8.506, 5.351, 24.09], [6.907, 9.368, 18.418], [5.002, 4.286, 20.531], [8.515, 10.599, 24.1], [5.01, 10.6, 24.103], [5.007, 9.23, 22.63], [3.335, 5.73, 19.96], [3.256, 0.137, 22.146], [-0.303, 9.458, 18.493], [-0.238, 2.862, 22.341], [3.253, 6.64, 23.724], [1.51, 3.979, 22.627], [-0.123, 0.269, 20.069], [-0.239, 0.139, 22.142], [-0.244, 8.113, 22.334], [5.013, 2.542, 24.15], [1.502, 7.792, 24.153], [8.534, 4.222, 20.473], [6.748, 4.011, 18.672], [3.325, 1.726, 18.574], [3.261, 1.392, 23.73], [4.974, 9.466, 20.218], [10.124, 4.181, 18.539], [10.001, 6.926, 18.232], [1.512, 2.541, 24.157], [5.007, 7.789, 24.152], [1.163, 6.282, 16.439], [-0.009, 1.637, 18.502], [6.754, 6.642, 23.719], [3.438, 4.307, 18.508], [6.752, 5.388, 22.134], [4.804, 8.478, 18.238], [8.508, 9.23, 22.626], [-0.238, 1.39, 23.73], [6.526, 1.55, 18.365], [8.72, 9.687, 15.852], [8.559, 8.197, 18.914], [6.764, 2.863, 22.336], [8.503, 7.792, 24.151], [5.057, 6.775, 19.762], [1.51, 4.283, 20.433], [1.505, 9.23, 22.627], [3.255, 8.113, 22.34], [1.56, 1.495, 20.374], [8.496, 9.448, 20.518], [1.506, 5.35, 24.1], [8.511, 2.542, 24.157], [8.506, 6.768, 20.343], [-0.244, 6.644, 23.724], [9.635, 7.806, 15.188], [1.572, 6.71, 19.71], [7.065, 4.807, 14.094], [4.872, 9.951, 16.729], [3.398, 6.958, 17.698], [4.517, 8.912, 14.864], [6.918, 0.498, 16.325], [10.27, 4.385, 16.272], [5.06, 1.485, 20.472], [1.593, 3.283, 16.883], [0.406, 5.806, 12.579], [3.125, 5.068, 16.269], [7.174, 6.592, 18.194], [8.124, 6.043, 15.82], [8.672, 2.311, 16.729], [9.09, 3.18, 11.318], [0.919, 8.894, 16.148], [10.428, 0.864, 11.937], [0.057, 0.507, 16.475]]}, "notes_on_the_results": {"known_limit": "Where our DFT code holds a lanthanide's 4f shell in the core, it uses pslibrary's PAW files with an added f projector. That projector was set by agreement with VASP, so a repeat in VASP isn't wholly independent. "}, "run_times": ["melt and quench of 2 cells with the learned potential PET-MAD, 64 runs (163 atoms): 2,333 to 4,987 s each on 4 vCPUs (AMD EPYC, Intel Xeon).", "r²SCAN relaxation in our DFT code, 128 runs (163 atoms): 156 to 1,598 s each on 16 vCPUs (AMD EPYC, Intel Xeon).", "HSE06 single point in our DFT code, 4 runs (163 atoms): 1,265 to 1,348 s each on 16 vCPUs (AMD EPYC, Intel Xeon)."]}